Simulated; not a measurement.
{"material": "amorphous Si₀.₇Ti₀.₃O₂ on monolayer MoS₂", "family": "amorphous insulators on monolayer channels", "design": {"channel": "MoS2", "host": "Si", "guest": "Ti", "share": 0.3, "nitrogen": 0}, "what": "one cell of amorphous Si₀.₇Ti₀.₃O₂", "formula": "Ti11O74Si26", "method": "Quenched from the melt with the learned potential PET-MAD, which also gave the vibrations, and relaxed with its cell in r²SCAN (our DFT code). The gap with vibrations is from one snapshot, so its difference from the gap at rest is noisy. A gap is at Γ. It passes over one filled level for every 20 anions, and up to as many empty ones that are spread over fewer than ten atoms. The optical permittivity is from r²SCAN in VASP.", "check_against_measurements": {"summary": "This method failed its check, against 20 barriers for holes by photoemission on MoS₂ and WS₂ of one or more layers. A change of insulator was 1.31 eV off (root mean square), where 0.5 was allowed and predicting no change gives 1.28. The values were 1.0 eV off, and the worst, one each of TiO₂ and ZnO, 2.5 eV. Three changes of channel on silica were 0.95 eV off, against 0.57. Six conduction edges by internal photoemission were from 0.4 eV too low to 1.4 eV too high. These figures are from before hydrogen was tethered to the anions in the melt. The channel's gap, which the barrier for electrons subtracts, is unchecked, as are the density, the permittivity and the bonds.", "properties": {}}, "caveats": ["By our own rule, a cell is partly crystallised if its cations' strongest Bragg peak is over half a perfect crystal's. Glassy ones have 0.15 to 0.4 of it, and some lie between.", "The hybrid's gaps of these glasses can miss those of real films by about 2 eV either way. Silica's is 9.9 eV against a measured 8.9 (Afanas'ev and Stesmans, 2000)."], "quench_ps": 13.8, "partly_crystallised": false, "density_g_cm3": 2.358, "optical_permittivity_zz": 2.469, "gap_ev": {"r2scan": 3.927, "hse06": 5.215, "dielectric_dependent_pbe0": 7.59, "dielectric_dependent_pbe0_with_vibrations": 7.359}, "cations": {"Si": {"anions_around": 4.0, "median_bond_angstrom": 1.618}, "Ti": {"anions_around": 4.818, "median_bond_angstrom": 1.837}}, "largest_force_left_ev_angstrom": 0.052, "structure_from_learned_potential": {"lattice_angstrom": [[11.97, 0.0, 0.0], [0.0, 11.97, 0.0], [0.0, 0.0, 11.97]], "sites_fractional": [["O", 0.3045, 0.384, 0.6903], ["O", 0.8638, 0.8573, 0.9818], ["O", 0.2221, 0.8339, 0.9447], ["Si", 0.3133, 0.2107, 0.291], ["O", 0.6068, 0.5568, 0.1817], ["Ti", 0.4389, 0.0512, 0.7529], ["Si", 0.6604, 0.0518, 0.7767], ["O", 0.8347, 0.5241, 0.2079], ["O", 0.0651, 0.1163, 0.4051], ["O", 0.2346, 0.2223, 0.5909], ["O", 0.8432, 0.6145, 0.6125], ["O", 0.6476, 0.5512, 0.5557], ["O", 0.0548, 0.3697, 0.5823], ["O", 0.1599, 0.7579, 0.3325], ["O", 0.3403, 0.1569, 0.4141], ["Ti", 0.7354, 0.4359, 0.1317], ["Si", 0.8077, 0.1103, 0.599], ["Ti", 0.1361, 0.6762, 0.7098], ["O", 0.9584, 0.7004, 0.268], ["Ti", 0.3428, 0.5312, 0.7323], ["O", 0.7013, 0.7048, 0.9634], ["Si", 0.3171, 0.9843, 0.2451], ["Si", 0.8502, 0.9851, 0.938], ["Si", 0.8331, 0.7382, 0.9286], ["O", 0.5847, 0.8624, 0.4354], ["O", 0.1784, 0.8634, 0.7265], ["O", 0.2352, 0.7817, 0.5452], ["O", 0.819, 0.3142, 0.0998], ["Si", 0.2946, 0.5023, 0.3465], ["O", 0.9733, 0.4411, 0.9033], ["O", 0.7398, 0.0185, 0.5297], ["O", 0.0883, 0.9371, 0.5209], ["Si", 0.4308, 0.497, 0.9862], ["O", 0.9898, 0.164, 0.2114], ["O", 0.9566, 0.0219, 0.863], ["O", 0.0205, 0.2467, 0.0007], ["Ti", 0.9281, 0.3374, 0.4973], ["O", 0.2656, 0.6025, 0.432], ["Si", 0.0222, 0.316, 0.8853], ["O", 0.0784, 0.6225, 0.8379], ["O", 0.0111, 0.7362, 0.6495], ["Si", 0.8344, 0.6458, 0.2682], ["O", 0.6021, 0.7511, 0.6366], ["O", 0.1954, 0.5505, 0.645], ["O", 0.927, 0.0695, 0.6525], ["Ti", 0.6191, 0.6936, 0.1383], ["Si", 0.4919, 0.8437, 0.3403], ["Si", 0.0931, 0.9858, 0.3939], ["Si", 0.6403, 0.5867, 0.9172], ["O", 0.8073, 0.8296, 0.5975], ["O", 0.0957, 0.5536, 0.0522], ["O", 0.1507, 0.3247, 0.8435], ["Ti", 0.6636, 0.8841, 0.5685], ["O", 0.4071, 0.299, 0.2588], ["Si", 0.0605, 0.216, 0.3123], ["Si", 0.051, 0.7968, 0.2606], ["O", 0.8434, 0.7395, 0.7952], ["O", 0.2877, 0.6953, 0.784], ["O", 0.3823, 0.7765, 0.384], ["O", 0.3813, 0.9104, 0.8004], ["O", 0.7035, 0.4873, 0.9811], ["O", 0.5175, 0.6089, 0.9823], ["O", 0.6317, 0.5828, 0.7833], ["O", 0.5948, 0.967, 0.6906], ["Si", 0.0158, 0.5629, 0.9434], ["Si", 0.2782, 0.8292, 0.8211], ["O", 0.2601, 0.4002, 0.4317], ["O", 0.8295, 0.4464, 0.4807], ["O", 0.4388, 0.9608, 0.2976], ["O", 0.5517, 0.104, 0.8386], ["O", 0.8404, 0.2208, 0.5291], ["Ti", 0.5037, 0.4094, 0.2168], ["O", 0.0088, 0.9133, 0.3167], ["Si", 0.2611, 0.7346, 0.419], ["Ti", 0.2285, 0.2261, 0.7566], ["O", 0.2843, 0.0029, 0.5797], ["O", 0.4221, 0.5094, 0.3062], ["O", 0.9488, 0.24, 0.7983], ["O", 0.2938, 0.9054, 0.1388], ["O", 0.3347, 0.1448, 0.8175], ["O", 0.8413, 0.0707, 0.0407], ["O", 0.4892, 0.4044, 0.0626], ["Ti", 0.9104, 0.1972, 0.0894], ["O", 0.4123, 0.4773, 0.8546], ["O", 0.7376, 0.9841, 0.8634], ["Si", 0.9866, 0.1113, 0.7655], ["O", 0.9924, 0.3202, 0.3633], ["Si", 0.3266, 0.1305, 0.5442], ["O", 0.0887, 0.8221, 0.1315], ["O", 0.9114, 0.6408, 0.9788], ["O", 0.3068, 0.5079, 0.0345], ["O", 0.4562, 0.5789, 0.6513], ["O", 0.121, 0.1172, 0.7531], ["Si", 0.2156, 0.5658, 0.1129], ["Si", 0.1951, 0.9031, 0.5944], ["Ti", 0.2023, 0.3941, 0.5712], ["Si", 0.7738, 0.5651, 0.5081], ["O", 0.4389, 0.1318, 0.6184], ["Si", 0.875, 0.7353, 0.663], ["O", 0.644, 0.3596, 0.2312], ["O", 0.7849, 0.6396, 0.395], ["O", 0.3187, 0.1103, 0.2007], ["O", 0.2129, 0.5118, 0.2367], ["O", 0.2182, 0.9719, 0.3395], ["O", 0.2591, 0.6937, 0.1146], ["Si", 0.2145, 0.8158, 0.0792], ["O", 0.7321, 0.1435, 0.709], ["O", 0.5349, 0.7789, 0.2277], ["Si", 0.5873, 0.6207, 0.6566], ["O", 0.755, 0.7275, 0.1935], ["O", 0.1855, 0.2549, 0.2813]]}, "structure_after_r2scan": {"lattice_angstrom": [[12.085, -0.299, -0.04], [-0.299, 12.171, 0.146], [-0.04, 0.146, 11.696]], "sites_fractional": [["O", 0.3017, 0.3879, 0.7007], ["O", 0.8737, 0.8546, 0.9833], ["O", 0.2214, 0.8223, 0.9445], ["Si", 0.3098, 0.2139, 0.2934], ["O", 0.5997, 0.5651, 0.1899], ["Ti", 0.4249, 0.065, 0.7739], ["Si", 0.6655, 0.0263, 0.7685], ["O", 0.8286, 0.5269, 0.206], ["O", 0.0669, 0.1096, 0.4081], ["O", 0.2333, 0.226, 0.6038], ["O", 0.8367, 0.6075, 0.6191], ["O", 0.6481, 0.5269, 0.5568], ["O", 0.0526, 0.3663, 0.5959], ["O", 0.1535, 0.7647, 0.3335], ["O", 0.3327, 0.1624, 0.4215], ["Ti", 0.7319, 0.4317, 0.1335], ["Si", 0.8187, 0.1021, 0.5927], ["Ti", 0.1395, 0.6711, 0.7001], ["O", 0.9534, 0.7003, 0.2721], ["Ti", 0.3451, 0.5367, 0.7303], ["O", 0.7145, 0.7015, 0.955], ["Si", 0.3172, 0.9912, 0.2428], ["Si", 0.8487, 0.9801, 0.9422], ["Si", 0.8455, 0.7386, 0.9239], ["O", 0.5872, 0.8637, 0.4224], ["O", 0.1736, 0.8529, 0.7256], ["O", 0.2386, 0.7845, 0.5425], ["O", 0.8067, 0.3095, 0.1057], ["Si", 0.2939, 0.5064, 0.3499], ["O", 0.9745, 0.4416, 0.904], ["O", 0.7594, 0.0095, 0.5166], ["O", 0.0829, 0.9233, 0.5159], ["Si", 0.4287, 0.5151, 0.9868], ["O", 0.9752, 0.165, 0.2209], ["O", 0.9509, 0.0281, 0.8649], ["O", 0.0063, 0.2499, 0.0088], ["Ti", 0.9306, 0.337, 0.501], ["O", 0.2556, 0.6067, 0.4255], ["Si", 0.0205, 0.3193, 0.8904], ["O", 0.0831, 0.6212, 0.8333], ["O", 0.0171, 0.7199, 0.6314], ["Si", 0.8287, 0.6452, 0.2677], ["O", 0.6201, 0.7327, 0.6126], ["O", 0.1996, 0.5478, 0.6422], ["O", 0.9415, 0.0784, 0.647], ["Ti", 0.6174, 0.6969, 0.1366], ["Si", 0.4905, 0.847, 0.3292], ["Si", 0.0924, 0.9828, 0.3898], ["Si", 0.6445, 0.588, 0.9154], ["O", 0.824, 0.8211, 0.5783], ["O", 0.0971, 0.5577, 0.054], ["O", 0.1514, 0.3295, 0.8586], ["Ti", 0.6795, 0.8728, 0.5529], ["O", 0.3997, 0.3107, 0.2687], ["Si", 0.0589, 0.2122, 0.3167], ["Si", 0.0459, 0.7979, 0.2583], ["O", 0.8623, 0.7468, 0.7881], ["O", 0.294, 0.6976, 0.7777], ["O", 0.3795, 0.7778, 0.3741], ["O", 0.372, 0.9187, 0.8018], ["O", 0.6941, 0.4857, 0.9839], ["O", 0.5266, 0.6189, 0.9826], ["O", 0.6315, 0.5799, 0.7799], ["O", 0.6167, 0.9386, 0.6781], ["Si", 0.0178, 0.5635, 0.9424], ["Si", 0.2763, 0.8247, 0.8193], ["O", 0.2549, 0.4043, 0.4366], ["O", 0.8376, 0.4451, 0.481], ["O", 0.4379, 0.9631, 0.2912], ["O", 0.5613, 0.0815, 0.8297], ["O", 0.8402, 0.2192, 0.5252], ["Ti", 0.4978, 0.4231, 0.2281], ["O", 0.0083, 0.9146, 0.3064], ["Si", 0.2583, 0.7372, 0.4134], ["Ti", 0.2317, 0.2365, 0.775], ["O", 0.2676, 0.0082, 0.5842], ["O", 0.4237, 0.518, 0.322], ["O", 0.9536, 0.2436, 0.7963], ["O", 0.286, 0.9174, 0.1333], ["O", 0.3401, 0.1625, 0.8434], ["O", 0.8345, 0.0639, 0.045], ["O", 0.4672, 0.4219, 0.0736], ["Ti", 0.8949, 0.195, 0.0965], ["O", 0.4193, 0.487, 0.8538], ["O", 0.7354, 0.967, 0.8686], ["Si", 0.9905, 0.1182, 0.7683], ["O", 0.0045, 0.3171, 0.3711], ["Si", 0.3153, 0.1343, 0.554], ["O", 0.0841, 0.8198, 0.1257], ["O", 0.9176, 0.6399, 0.9747], ["O", 0.3061, 0.5453, 0.0182], ["O", 0.4573, 0.5772, 0.641], ["O", 0.1251, 0.1254, 0.7714], ["Si", 0.2176, 0.5755, 0.1124], ["Si", 0.1897, 0.8978, 0.5911], ["Ti", 0.1988, 0.3929, 0.5786], ["Si", 0.7733, 0.5535, 0.5105], ["O", 0.4276, 0.1317, 0.6313], ["Si", 0.8829, 0.7295, 0.6523], ["O", 0.6341, 0.3669, 0.2348], ["O", 0.7787, 0.6318, 0.3962], ["O", 0.3251, 0.118, 0.2021], ["O", 0.223, 0.5047, 0.2301], ["O", 0.2184, 0.9763, 0.3389], ["O", 0.2542, 0.7029, 0.1341], ["Si", 0.2112, 0.8176, 0.0825], ["O", 0.7421, 0.1215, 0.7051], ["O", 0.5317, 0.7863, 0.2143], ["Si", 0.5921, 0.6083, 0.6469], ["O", 0.7547, 0.7291, 0.1926], ["O", 0.1827, 0.2483, 0.2761]]}, "run_times": ["r²SCAN and HSE06 on the channel in our DFT code, 2 runs (3 to 12 atoms): 8 to 30 s each on 16 vCPUs (AMD EPYC, Intel Xeon).", "melt, quench and vibrations of the glass with PET-MAD, 6 runs (111 atoms): 951 to 2,157 s each on 4 vCPUs (AMD EPYC, Intel Xeon).", "r²SCAN relaxation of the glass in our DFT code, 6 runs (111 atoms): 108 to 285 s each on 16 vCPUs (AMD EPYC).", "levels of the glass in our DFT code, once with HSE06 and twice with dielectric-dependent PBE0, 6 runs (111 atoms): 272 to 908 s each on 16 vCPUs (AMD EPYC, Intel Xeon).", "melt and quench of the film with PET-MAD, 16 runs (132 atoms): 1,597 to 3,472 s each on 4 vCPUs (AMD EPYC).", "relaxation of the sheet on the film with PET-MAD and D3, 16 runs (168 atoms): 308 to 651 s each on 4 vCPUs (AMD EPYC).", "r²SCAN+rVV10 relaxation of the stack in our DFT code, 16 runs (168 atoms): 65 to 126 s each on 16 vCPUs (AMD EPYC)."]}